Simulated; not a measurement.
{"material": "amorphous Si₇₄H₂₁C₅ at 2.117 g/cm³", "family": "covalent amorphous films", "design": {"base": "Si", "second": "H", "second_percent": 21, "third": "C", "third_percent": 5, "fourth": null, "fourth_percent": 0, "packing": 94}, "nominal_atomic_percent": {"C": 5.0, "H": 21.0, "Si": 74.0}, "method": "One cell of this glass, which learned potentials quenched from the melt and DFT then relaxed. One cell's values scatter about the glass's. Springs hindered gas molecules from forming while it was hot, and where there is Si they also hinder any O from bonding to C or H. The density is an input. So fast a quench leaves far more dangling bonds than a real film has, and the composition may really crystallise or unmix. VASP then calculated the cells in r²SCAN+rVV10 at one k-point, without spin. A cell counts as relaxed if no force is over 0.15 eV/Å. A learned potential proposes how the ions follow a strain or a field, and directions in which it slides are pinned. That can leave one cell's modulus a fifth too high. The moduli are Voigt's averages, an upper bound. Neighbours are counted within 0.4 Å of the sum of their covalent radii but not across four-membered rings, and their means are over the atoms other than hydrogen. The mean bond length averages each kind of bond's median, and leaves out bonds to hydrogen. The formation energy is from the elements' crystals and molecules, whose runs had their own cutoff and k-meshes, with no correction. The electrons' responses are plain r²SCAN's. The spectrum is of independent electrons on a finer mesh, with the empty bands raised by HSE06's shift. The index is at 633 nm, from ε∞ in a finite field, with that spectrum's dispersion. A defect's absorption can pull a cell's index below √ε∞.", "check_against_measurements": {"summary": "Against measurements on deposited films, at their measured densities, this method's mean error, and its root-mean-square error in a change, were: Young's modulus 15% high and 31% (9 cases, and 4 with no value); index 31% high and 76% (10 cases, and 7 with no value); dielectric constant κ 4% low and 23% (13 cases, and 1 with no value). Over amorphous materials of all sorts, they were 1% high and 2% for 50 bond lengths, and 1% high and 13% for 53 coordination numbers. The index did no better than predicting no change. No formation energy or thermal conductivity was compared.", "properties": {"Young's modulus": {"bar": "missed, with an error in a change of 31%, against a bar of 22% and 143% for predicting no change", "least_change_taken_as_resolved": "37%"}, "dielectric constant κ": {"bar": "missed, with an error in a change of 23%, against a bar of 15% and 40% for predicting no change", "least_change_taken_as_resolved": "27%"}, "mean bond length": {"bar": "missed, with an error in a change of 2.7% among films, against a bar of 2% and 22% for predicting no change", "least_change_taken_as_resolved": "4%"}, "mean coordination number": {"bar": "missed, with an error in a change of 13% (15% among films), against a bar of 10% and 69% for predicting no change", "least_change_taken_as_resolved": "17%"}}, "failed": {"refractive index": "an error in a change of 76%, against a bar of 3.5% and 18% for predicting no change"}}, "caution": "Some of these results are doubtful; see the notes after them.", "atoms_in_the_cell": {"C": 6, "H": 24, "Si": 85}, "density_g_per_cm3": 2.117, "youngs_modulus_gpa": 94.588, "mean_coordination": 3.956, "mean_bond_length_angstrom": 2.354, "formation_energy_ev_per_atom": 0.221, "pressure_gpa": -0.955, "bulk_modulus_gpa": 56.374, "shear_modulus_gpa": 38.754, "failures": [], "structure_from_the_learned_potential": {"cubic_cell_side_angstrom": 12.489, "positions_angstrom": {"C": [[5.241, 5.963, 4.496], [2.033, 6.258, 3.93], [1.709, 6.768, 2.511], [11.358, 5.319, 8.838], [0.528, 5.135, 12.005], [11.495, 6.593, 5.37]], "H": [[2.171, 6.89, 6.816], [10.596, 7.199, 5.349], [12.049, 3.721, 5.954], [8.705, 8.944, 4.542], [12.38, 8.623, 9.283], [1.327, 4.554, 12.461], [10.743, 2.678, 7.458], [2.125, 7.099, 4.617], [11.351, 5.732, 4.72], [11.496, 6.39, 8.975], [10.59, 5.139, 8.089], [12.324, 7.192, 5.01], [1.189, 5.676, 4.31], [11.233, 6.341, 1.685], [11.053, 4.872, 9.784], [9.219, 5.127, 6.111], [12.297, 4.874, 8.507], [0.923, 6.145, 2.076], [12.056, 4.714, 12.29], [0.619, 5.104, 10.923], [3.146, 4.829, 5.842], [0.57, 6.17, 12.335], [11.687, 6.251, 6.383], [10.788, 6.776, 11.858]], "Si": [[1.789, 10.654, 1.181], [6.326, 2.975, 5.562], [1.379, 2.123, 2.535], [7.702, 3.117, 8.934], [3.28, 0.89, 5.967], [5.257, 5.797, 8.404], [9.294, 1.928, 10.15], [8.544, 7.698, 9.884], [7.776, 7.773, 4.645], [0.569, 1.803, 9.532], [5.498, 7.81, 3.958], [11.01, 11.648, 10.507], [3.678, 5.139, 10.175], [11.731, 2.6, 5.028], [8.221, 6.217, 6.362], [10.322, 5.273, 2.19], [9.134, 8.395, 1.49], [1.474, 0.713, 0.549], [5.318, 8.123, 8.245], [4.543, 4.64, 1.561], [1.122, 1.071, 4.737], [7.036, 5.26, 11.665], [5.192, 1.783, 11.655], [7.418, 5.479, 9.397], [3.118, 10.521, 9.975], [10.262, 2.067, 1.603], [6.585, 1.16, 0.977], [1.851, 9.335, 11.589], [3.205, 7.096, 11.576], [10.965, 1.655, 8.506], [2.522, 3.088, 9.651], [5.986, 5.266, 6.152], [2.208, 0.081, 9.227], [4.3, 11.178, 6.215], [2.924, 1.433, 11.362], [11.752, 3.355, 2.804], [3.483, 5.173, 4.424], [5.061, 4.083, 11.846], [6.893, 8.849, 6.725], [5.874, 1.638, 9.422], [1.882, 8.356, 6.771], [7.925, 1.93, 6.922], [3.736, 1.601, 8.233], [10.541, 9.646, 6.926], [4.046, 9.798, 4.3], [12.157, 1.143, 11.543], [3.545, 9.58, 7.853], [11.117, 9.078, 2.786], [8.37, 6.489, 2.691], [6.858, 11.999, 9.63], [5.081, 7.917, 1.586], [5.356, 10.589, 10.877], [6.365, 5.235, 3.058], [8.897, 8.14, 7.63], [8.049, 12.145, 7.575], [10.668, 11.809, 8.115], [3.939, 11.099, 2.323], [8.775, 12.235, 10.918], [8.28, 12.048, 0.654], [5.356, 10.096, 0.768], [7.235, 11.412, 3.766], [8.96, 4.51, 0.387], [0.552, 11.435, 7.642], [10.07, 8.073, 11.746], [3.407, 3.267, 3.051], [6.394, 8.583, 10.287], [3.185, 6.597, 1.348], [9.413, 12.285, 4.069], [11.841, 9.741, 11.648], [10.837, 10.495, 4.746], [8.06, 2.811, 1.737], [7.51, 10.144, 1.714], [10.434, 2.791, 11.922], [9.447, 1.998, 5.108], [6.656, 11.041, 6.036], [0.508, 11.35, 5.241], [1.781, 9.443, 4.673], [7.893, 3.497, 3.926], [0.082, 9.157, 7.899], [10.24, 12.342, 1.873], [0.991, 8.574, 2.632], [11.839, 10.728, 1.338], [5.654, 7.153, 11.949], [4.679, 1.858, 4.384], [5.514, 0.311, 2.881]]}}, "structure_relaxed_by_dft": {"cubic_cell_side_angstrom": 12.489, "positions_angstrom": {"C": [[5.26, 5.977, 4.487], [2.029, 6.181, 3.995], [1.702, 6.633, 2.562], [11.339, 5.382, 8.931], [0.547, 5.022, 12.071], [11.535, 6.607, 5.373]], "H": [[2.198, 6.911, 6.776], [10.616, 7.183, 5.278], [12.145, 3.693, 6.033], [8.683, 8.998, 4.461], [12.432, 8.627, 9.284], [1.37, 4.482, 0.058], [10.638, 2.793, 7.553], [2.074, 7.051, 4.652], [11.475, 5.734, 4.723], [11.475, 6.443, 9.147], [10.593, 5.254, 8.146], [12.365, 7.239, 5.07], [1.202, 5.578, 4.392], [11.219, 6.399, 1.68], [11.0, 4.871, 9.834], [9.256, 5.175, 5.963], [12.287, 4.952, 8.599], [0.948, 5.966, 2.12], [12.086, 4.603, 12.409], [0.617, 4.92, 10.989], [3.262, 4.769, 5.906], [0.58, 6.079, 12.339], [11.665, 6.285, 6.406], [10.777, 6.758, 11.868]], "Si": [[1.804, 10.907, 1.106], [6.276, 2.968, 5.614], [1.355, 2.179, 2.504], [7.698, 3.121, 8.941], [3.261, 0.883, 5.914], [5.3, 5.826, 8.409], [9.217, 1.89, 10.214], [8.556, 7.715, 9.89], [7.751, 7.842, 4.637], [0.552, 1.881, 9.503], [5.474, 7.835, 3.934], [10.986, 11.645, 10.48], [3.68, 5.173, 10.158], [11.757, 2.606, 5.088], [8.263, 6.242, 6.318], [10.335, 5.303, 2.171], [9.147, 8.43, 1.512], [1.476, 0.786, 0.499], [5.339, 8.148, 8.229], [4.579, 4.612, 1.563], [1.102, 1.055, 4.68], [7.015, 5.259, 11.679], [5.192, 1.754, 11.589], [7.439, 5.489, 9.426], [3.066, 10.502, 9.936], [10.25, 2.036, 1.692], [6.58, 1.125, 0.911], [1.833, 9.385, 11.645], [3.223, 7.113, 11.617], [10.911, 1.726, 8.545], [2.556, 3.116, 9.578], [6.015, 5.291, 6.159], [2.221, 0.136, 9.253], [4.288, 11.178, 6.185], [2.922, 1.433, 11.277], [11.727, 3.386, 2.858], [3.508, 5.142, 4.474], [5.053, 4.055, 11.841], [6.941, 8.902, 6.724], [5.859, 1.637, 9.345], [1.898, 8.373, 6.701], [7.932, 1.949, 6.925], [3.73, 1.594, 8.174], [10.571, 9.636, 6.929], [4.035, 9.799, 4.274], [12.142, 1.167, 11.493], [3.559, 9.587, 7.822], [11.129, 9.079, 2.813], [8.368, 6.489, 2.684], [6.839, 11.99, 9.596], [5.038, 7.954, 1.566], [5.308, 10.622, 10.859], [6.398, 5.206, 3.081], [8.934, 8.127, 7.627], [8.069, 12.146, 7.538], [10.627, 11.863, 8.099], [3.924, 11.143, 2.321], [8.741, 12.157, 10.902], [8.29, 12.018, 0.645], [5.318, 10.131, 0.756], [7.241, 11.429, 3.719], [8.967, 4.508, 0.379], [0.455, 11.424, 7.628], [10.069, 8.066, 11.762], [3.407, 3.278, 3.059], [6.414, 8.635, 10.271], [3.193, 6.546, 1.393], [9.419, 12.306, 4.053], [11.836, 9.751, 11.661], [10.818, 10.496, 4.755], [8.046, 2.76, 1.69], [7.486, 10.134, 1.702], [10.383, 2.7, 11.993], [9.464, 2.044, 5.101], [6.652, 11.083, 5.982], [0.518, 11.324, 5.205], [1.752, 9.404, 4.552], [7.772, 3.378, 3.895], [0.114, 9.122, 7.885], [10.268, 12.298, 1.852], [0.959, 8.429, 2.506], [11.901, 10.704, 1.365], [5.675, 7.19, 11.943], [4.679, 1.852, 4.365], [5.513, 0.33, 2.85]]}}, "notes_on_the_results": {"known_limit": "A later test found that the cells of amorphous Si₇₄H₂₁C₅ at 2.117 g/cm³ (a packing of 94) have partly unmixed. On average, Si is 99% of the atoms in a cell's richer half and 53% in the other, where a random mix would give about 81% and 67%. The means over the cells may therefore depend on their size, and needn't be a uniform film's. "}, "run_times": ["melt and quenches on learned NEPs in LAMMPS, and an anneal on PET-MAD-S 1.6, 6 runs (113 to 115 atoms): 3,133 to 6,005 s each on 4 vCPUs (AMD EPYC, Intel Xeon).", "r²SCAN+rVV10 relaxation in VASP, 6 runs (113 to 115 atoms): 473 to 1,013 s each on 16 vCPUs (AMD EPYC, Intel Xeon).", "r²SCAN response to a field in VASP, 3 runs (113 to 115 atoms): 1,235 to 3,088 s each on 16 vCPUs (AMD EPYC, Intel Xeon).", "r²SCAN+rVV10 force constants in VASP, 3 runs (113 to 115 atoms): 813 to 899 s each on 16 vCPUs (AMD EPYC, Intel Xeon).", "r²SCAN+rVV10 elastic constants in VASP, 6 runs (113 to 115 atoms): 620 to 1,415 s each on 16 vCPUs (Intel Xeon).", "HSE06 levels in VASP, 4 runs (113 to 115 atoms): 132 to 867 s each on 16 vCPUs (AMD EPYC, Intel Xeon).", "r²SCAN optical spectrum in VASP, 4 runs (113 to 115 atoms): 540 to 844 s each on 16 vCPUs (AMD EPYC, Intel Xeon).", "r²SCAN response to a field in VASP, with no result: 46 s on 16 vCPUs (Intel Xeon)."]}